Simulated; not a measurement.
{"formula": "K2SnP2", "space_group": "Ibam", "property": "effective masses", "method": {"name": "r²SCAN+rVV10 without spin–orbit coupling or phonons, as the bare bands' conductivity masses, averaged over each edge's carriers at 300 K", "program": "The DFT code and BoltzTraP2 26.3.1", "known_error": "In our tests against HSE06 with spin–orbit coupling, r²SCAN's mean masses were 8% off for the electrons of 12 semiconductors and 13% off for the holes of nine, which were mostly too light."}, "notes": ["A carrier's mass is the harmonic mean over directions.", "The distance to the next band is the least at one k-point, among the states within 0.1 eV of the edge.", "Coordinates of k are in the reciprocal axes of the conventional cell.", "The remaining notes are on the crystal's structure and ground state.", "The gap in r²SCAN+rVV10 is typically 20 to 30% too narrow, by our tests."], "values": {"electron_mass_mₑ": 1.1, "electron_masses_by_direction_mₑ": {"along c": 0.83, "along a": 1.2, "along b": 1.5}, "electron_density_of_states_mass_mₑ": 1.8, "effective_density_of_conduction_states_at_300_K_per_cm3": 6e+19, "conduction_bottom_at": "near k = (0, 1, 0.28)", "distance_to_the_next_conduction_band_eV": 0.31, "hole_mass_mₑ": 1.8, "hole_masses_by_direction_mₑ": {"along c": 0.88, "along b": 2.3, "along a": 13}, "hole_density_of_states_mass_mₑ": 2.9, "effective_density_of_valence_states_at_300_K_per_cm3": 1.2e+20, "valence_top_at": "zone-boundary point k = (0, 1, 0)", "distance_to_the_next_valence_band_eV": 0.29}, "structure": {"cell": {"a": 7.075, "b": 13.072, "c": 6.672}, "sites": [["K", "8j", 0.1538, 0.3537, 0], ["Sn", "4a", 0, 0, 0.25], ["P", "8j", 0.1885, 0.1044, 0]], "relaxed_in": "r²SCAN+rVV10", "starting_structure": "a calculated one, made by putting other elements into a structure from the Materials Project or the Crystallography Open Database and relaxing it with the learned potential PET-OMat"}, "ground_state": {"method": "r²SCAN+rVV10", "program": "dft", "energy_above_hull_meV_per_atom": 37, "magnetic_order": "none"}, "run_times": {"this_property": ["r²SCAN+rVV10 single point with band energies (10 atoms, 32 k-points, bands at 38 k-points): 20 s on 4 vCPUs (Intel Xeon).", "r²SCAN+rVV10 single point with band energies, 5 runs (10 atoms, 32 k-points): from 10 s (bands at 241 k-points) to 35 s (bands at 320 k-points) on 16 vCPUs (Intel Xeon), summing to 93 s.", "BoltzTraP2, band interpolation and Boltzmann transport (10 atoms, 5 bands, 568 irreducible k-points): 27 s on 4 vCPUs (AMD EPYC).", "Together these used 28 vCPU-minutes."]}}